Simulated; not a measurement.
{"formula": "Ba3BiO", "space_group": "Pm-3m", "property": "phonon-limited electrical resistivity", "method": {"name": "Harmonic phonons and their coupling to the electrons by linear response in PBEsol, with spin–orbit coupling, and then the Boltzmann equation, whose result our own script scales to the converged plasma energy", "program": "dft", "known_error": "In our tests on 16 heavy metals it gave 0.6 to 1.3 times the measured resistivities, and typically 0.85 times."}, "notes": ["The mesh of phonons stands for a supercell 16 Å wide. The electrons' smearing of 0.4 eV, with which the phonons were calculated, can hide a weak charge-density wave. For the sums over the Fermi surface, the phonons and their coupling were interpolated onto a much denser mesh.", "The wire is a square one along an edge of the cubic cell, whose walls scatter every electron diffusely. Wires in other directions may differ: in our two tests on cubic metals, they gave up to 7% more in NiAl, and about twice as much in ReO₃.", "In our tests on 19 superconductors, which were without spin–orbit coupling, λ in PBEsol missed the value inferred from experiment by a factor of 1.4 on average.", "It's in PBEsol since we don't run r²SCAN's linear response with spin–orbit coupling."], "caution": "Some of these results are doubtful; see the notes after them.", "values": {"resistivity_300K_microohm_cm": 41, "resistivity_rise_300K_percent_per_K": 0.35, "resistivity_77K_microohm_cm": 8.4, "resistivity_of_8nm_wire_along_best_of_three_axes_300K_microohm_cm": 61, "current_weighted_mean_free_path_300K_nm": 5.8, "drude_lifetime_300K_fs": 11, "electronic_thermal_conductivity_by_wiedemann_franz_300K_W_per_m_K": 18, "plasma_energy_eV": 3.4, "root_mean_square_fermi_speed_1e6_m_per_s": 0.5, "states_of_both_spins_at_fermi_level_per_eV_per_atom": 0.55, "electron_phonon_coupling_lambda": 0.39, "transport_electron_phonon_coupling": 0.4, "phonon_energy_below_which_half_of_the_transport_coupling_lies_meV": 8.7, "phonon_energy_below_which_half_of_the_resistivity_at_77K_lies_meV": 8.1}, "structure": {"cell": {"a": 5.412}, "sites": [["Ba", "3c", 0, 0.5, 0.5], ["Bi", "1a", 0, 0, 0], ["O", "1b", 0.5, 0.5, 0.5]], "relaxed_in": "r²SCAN+rVV10", "starting_structure": "a calculated one from the Alexandria database"}, "ground_state": {"method": "r²SCAN+rVV10", "program": "dft", "energy_above_hull_meV_per_atom": 25, "magnetic_order": "none"}, "notes_on_the_results": {"notes": ["The values aren't for the structure given, but for the one to which it relaxes again in PBEsol without dispersion forces or spin–orbit coupling, where its volume is 2.3% smaller.", "In μΩ cm, the resistivity is 1207 times the transport coupling, λ_tr, over the square of the plasma energy in eV, times 0.98 for how fully 300 K excites the phonons, and times 0.98 for the rest: the current favours the states that scatter least, and the bands change within kT of the Fermi level. The rise with temperature and the value at 77 K are by Ziman's formula, which at 77 K lay 10 to 80% above the full Boltzmann equation in our tests.", "The mean free path isn't scaled to the converged plasma energy, and its convergence with the mesh for the Fermi surface wasn't checked. With an eighth of the points on the mesh for the Fermi surface, the resistivity comes out 2% higher, and the wire's differs by 1%. The full mesh's density of states is within 3% of the converged one. The phonons' own mesh wasn't refined. The phonons were calculated directly at none of the wavevectors that would double the primitive cell, so an instability there could be missed."]}, "run_times": {"this_property": ["PBEsol single point, 2 runs (5 atoms): 4 s (54 k-points) and 13 s (9×9×9 k-mesh) on 4 vCPUs (Intel Xeon).", "PBEsol relaxation (5 atoms, 256 k-points, 4 steps): 10 s on 4 vCPUs (Intel Xeon Platinum 8259CL).", "PBEsol+SOC DFPT electron–phonon coupling with its ground state, Boltzmann resistivity and Eliashberg equations (5 atoms, 6×6×6 k-mesh, 3×3×3 q-mesh, 18×18×18 fine k- and q-mesh): 6.9 min on 60 vCPUs (Intel Xeon).", "Together these used 7.0 vCPU-hours."]}}